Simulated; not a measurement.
{"formula": "Na6MoAs4", "space_group": "P6_3mc", "property": "relaxed structure and formation energy", "method": {"name": "r²SCAN+rVV10", "program": "dft"}, "notes": ["A learned potential took the relaxation's first steps, and DFT finished it. No distortion of lower symmetry was looked for, except any that an order of spins or orbitals brings, so the crystal may be unstable against one.", "The hull is built from a list of measured and predicted phases of these elements, in the same method. Most of those were relaxed by a learned potential and then loosely by DFT, which in a few left the potential's cell as it was.", "In our tests the cohesive energies of 22 transition metals missed by 0.4 eV per atom on average, and a compound carries its elements' errors in proportion.", "A label such as Na1 counts that element's sites, in the structure's order.", "The formation energy is relative to bcc Na, bcc Mo and grey As.", "Our list of phases has no other structure of this formula, so none was compared."], "caution": "Some of these results are doubtful; see the notes after them.", "structure": {"cell": {"a": 9.318, "c": 7.24}, "sites": [["Na", "6c", 0.1479, 0.8521, 0], ["Na", "6c", 0.4699, 0.5301, 0.3213], ["Mo", "2b", "1/3", "2/3", 0.7072], ["As", "2b", "1/3", "2/3", 0.0373], ["As", "6c", 0.1924, 0.8076, 0.6035]], "relaxed_in": "r²SCAN+rVV10", "before_relaxation": {"source": "a calculated one from the Alexandria database", "space_group": "P6_3mc", "cell": {"a": 9.441, "c": 7.341}, "sites": [["Na", "6c", 0.149, 0.851, 0], ["Na", "6c", 0.4694, 0.5306, 0.3204], ["Mo", "2b", "1/3", "2/3", 0.7058], ["As", "2b", "1/3", "2/3", 0.0354], ["As", "6c", 0.1927, 0.8073, 0.6031]]}}, "values": {"formation_energy_eV_per_atom": -0.524, "energy_above_hull_meV_per_atom": 0, "cohesive_energy_eV_per_atom": 2.8, "band_gap_eV": 1.01, "gap_is_direct": false, "least_direct_gap_eV": 1.04, "density_g_per_cm3": 3.26, "volume_Å3_per_atom": 24.74, "magnetic_order": "none", "dimensions_of_bonding": 3, "is_polar": true, "nearest_neighbours_Å": {"Mo–As": 2.39, "Na–As": 2.91}, "neighbours": {"Na1": "4 As (2 at 2.91, 1 at 2.96 and 1 at 3.00 Å) [NaAs₄, with angles of 81, 105, 109 and 135°]", "Na2": "6 As at 3.01 to 3.54 Å, 1 Mo at 3.28 Å and 4 Na (2 at 3.35 and 2 at 3.55 Å) [NaAs₆ octahedron, uneven bonds, angles 70 to 102°]", "Mo": "4 As (1 at 2.39 and 3 at 2.40 Å) [MoAs₄ tetrahedron]", "As1": "1 Mo at 2.39 Å and 9 Na (3 at 3.00, 3 at 3.01 and 3 at 3.54 Å)", "As2": "1 Mo at 2.40 Å and 7 Na at 2.91 to 3.24 Å"}, "lowest_mixture_of_other_formulas": [{"formula": "Na5As4", "space_group": "C2/m", "share_of_atoms": 0.421, "formation_energy_eV_per_atom": -0.518, "structure_is_from": "the Materials Project"}, {"formula": "Na3As", "space_group": "P6_3/mmc", "share_of_atoms": 0.416, "formation_energy_eV_per_atom": -0.544, "structure_is_from": "the Materials Project"}, {"formula": "Mo5As4", "space_group": "I4/m", "share_of_atoms": 0.164, "formation_energy_eV_per_atom": -0.326, "structure_is_from": "the Materials Project"}], "energy_above_that_mixture_meV_per_atom": -27}, "notes_on_the_results": {"notes": ["Through its 4 As, Na1 shares faces with 2 Na, edges with 2 Na and 1 Mo, and corners with 16 Na (Na–As–Na 90 to 150°) and 2 Mo. Through its 6 As, Na2 shares faces with 4 Na and 1 Mo, edges with 6 Na and 1 Mo, and corners with 16 Na (Na–As–Na 122 to 150°) and 1 Mo. Through its 4 As, Mo shares faces with 3 Na, edges with 6 Na, and corners with 9 Na.", "The relaxed crystal is itself among the listed phases, one from Alexandria.", "No moments survive from a start with parallel spins.", "The band gap is indirect, from a point near k = (0.49, 0, 0.36) to H. At their nearest, the two edges' k-points lie 0.26 Å⁻¹ apart. The least direct gap lies at a point near k = (0.49, 0, 0.42). Here k is in the reciprocal axes of the conventional cell.", "At its size, the gap in r²SCAN+rVV10 is typically 20 to 40% too narrow, by our tests, and can be under half the real one."], "on_the_method": {"known_error": "On compounds with a large volume per atom in our tests, it missed measured formation enthalpies by 0.06 eV per atom and volumes by 1.7% on average. Its competing phases and elements may have used any of our builds. Put on one zero, their energies agreed within 0.13 meV per atom in nine of ten, but about one magnetic run in fifty ended in another state."}}, "run_times": {"relaxation_and_ground_state": ["The learned potential PET-MAD, first guess at the structure, which DFT may not use (22 atoms): 15 s on 4 vCPUs (Intel Xeon).", "r²SCAN+rVV10 single point, 2 runs (22 atoms): 40 s (80 k-points) and 86 s (36 k-points, spin-polarised) on 4 vCPUs (Intel Xeon).", "r²SCAN+rVV10 relaxation (22 atoms, 36 k-points, 5 steps): 25 s on 16 vCPUs (Intel Xeon).", "r²SCAN+rVV10 single point with band energies, 3 runs (22 atoms, 36 k-points): from 21 s (bands at 30 k-points) to 43 s (bands at 46 k-points) on 16 vCPUs (Intel Xeon), summing to 93 s.", "Together these used 41 vCPU-minutes."]}}